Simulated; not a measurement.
{"formula": "PbMnOsO6", "space_group": "P-31c", "property": "band gap", "method": {"name": "HSE06, without phonons or spin–orbit coupling", "program": "dft", "known_error": "In our tests on 44 magnetic insulators of 3d metals, HSE06 missed the measured gap, mostly an edge of absorption, by 0.7 eV on average, and was usually too wide."}, "notes": ["Whether the gap is direct is judged in the zone of the magnetic cell, which is twice as large as the crystal's primitive cell and folds its bands.", "Spin–orbit coupling, which is left out, may narrow or close this gap.", "In our tests on 186 insulators with lead, it took 0.3 eV off the gap in the median, and up to 1.4.", "HSE06 with spin–orbit coupling isn't set up here for magnets.", "An atomic sphere holds only a third to three quarters of a 4d or 5d ion's spin.", "The remaining notes are on the crystal's structure and ground state.", "The magnetic orders were compared without spin–orbit coupling, which is strong on Os, and can change which is lowest.", "r²SCAN+U can choose the wrong magnetic order, or give one to a crystal that really has none."], "caution": "Some of these results are doubtful; see the notes after them.", "structure": {"cell": {"a": 5.098, "c": 10.502}, "sites": [["Pb", "2b", 0, 0, 0], ["Mn", "2c", "1/3", "2/3", 0.25], ["Os", "2d", "2/3", "1/3", 0.25], ["O", "12i", -0.0028, 0.3791, 0.6499]], "relaxed_in": "r²SCAN+U (U = 1.7 eV on Mn)", "starting_structure": "a calculated one from the Alexandria database"}, "values": {"band_gap_eV": 0.42, "gap_type": "direct", "least_direct_gap_eV": 0.42, "band_gap_with_spin_orbit_eV": null, "sizes_of_the_largest_moments_within_atomic_spheres_μB": {"Mn": 2.61, "Os": 0.87, "O": 0.12}}, "ground_state": {"method": "r²SCAN+U", "program": "dft", "energy_above_hull_meV_per_atom": 17, "band_gap_eV": 0.0, "band_gap_with_spin_orbit_eV": 0.0, "magnetic_order": "antiferromagnetic", "kind_of_order_is_decided_in_this_method": false}, "notes_on_the_results": {"notes": ["HSE06 can hold up moments and open a false gap in a compound of a 4d or 5d metal that is really a metal, as many ruthenates and molybdates are.", "The remaining notes are on the crystal's structure and ground state.", "The magnetic order is undecided, since the lowest states are too close to rank with confidence.", "In its magnetic order, a distortion strains the crystal by up to 0.8% and shifts atoms by up to 0.03 Å, which is averaged out in the structure that is given.", "The crystal comes out as a metal with its U, which suits insulators: a U favours moments, and an order of charges or orbitals that would open a gap can be missed."]}, "run_times": {"this_property": ["HSE06 single point with band energies, 3 runs (36 atoms, 45 k-points, spin-polarised): from 3.1 min (bands at 7 k-points) to 3.4 min (bands at 15 k-points) on 32 vCPUs (Intel Xeon), summing to 9.8 min.", "PBEsol+U single point, 6 runs (36 atoms, 6 k-points, spin-polarised): 16 to 20 s each on 4 vCPUs (Intel Xeon), summing to 1.8 min.", "PBEsol+U search for the lowest filling of the orbitals (36 atoms, 6 k-points, spin-polarised, light settings): 9.5 min on 4 vCPUs (Intel Xeon).", "Together these used 6.0 vCPU-hours."]}}